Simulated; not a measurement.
{"formula": "RbKRuF6", "space_group": "P312", "property": "electric field gradients and quadrupole couplings", "method": {"name": "r²SCAN", "program": "dft", "known_error": "In our tests on 74 crystals, none a known magnet or with a U, 83 quadrupole couplings lay typically 10% from the measured ones, but small ones can be far off, and in four salts with nearly degenerate d orbitals Fe's Mössbauer splittings were mostly 1.6 to 3 times too large."}, "notes": ["The gradients are for atoms at rest. Vzz is the tensor's principal value of largest size. A coupling is the size of eQVzz/h, for the isotope's tabulated quadrupole moment Q (Stone, IAEA, INDC(NDS)-0833, 2021).", "The remaining notes are on the crystal's structure and ground state.", "r²SCAN can choose the wrong magnetic order, or give one to a crystal that really has none."], "caution": "The crystal's structure or ground state is in some doubt; see the notes after the results.", "structure": {"cell": {"a": 6.212, "c": 5.419}, "sites": [["Rb", "1a", 0, 0, 0], ["K", "1d", "1/3", "2/3", 0.5], ["Ru", "1f", "2/3", "1/3", 0.5], ["F", "6l", 0.4116, 0.0792, 0.7043]], "relaxed_in": "r²SCAN", "starting_structure": "a calculated one from the Alexandria database"}, "values": {"sites": {"Rb": {"Vzz_1e21_V_per_m2": 0.74, "asymmetry": 0.22, "isotope": "87Rb", "quadrupole_coupling_size_MHz": 2.39, "highest_NQR_line_MHz": 1.2}, "K": {"Vzz_1e21_V_per_m2": 2.5, "asymmetry": 0.01, "Vzz_axis": "along c", "isotope": "39K", "quadrupole_coupling_size_MHz": 3.64, "highest_NQR_line_MHz": 1.82}, "Ru": {"Vzz_1e21_V_per_m2": 25.4, "asymmetry": 0.07, "isotope": "101Ru", "quadrupole_coupling_size_MHz": 282, "highest_NQR_line_MHz": 84.6}, "F": {"Vzz_1e21_V_per_m2": 13.8, "asymmetry": 0.33}}}, "ground_state": {"method": "r²SCAN", "program": "dft", "energy_above_hull_meV_per_atom": 55, "magnetic_order": "ferromagnetic", "kind_of_order_is_decided_in_this_method": false}, "notes_on_the_results": {"notes": ["The gradients are those of the magnetic state, whose order, uneven filling of the orbitals or slight distortion can give a site a gradient or an asymmetry that the structure's symmetry forbids. Where it makes a site's atoms differ, the largest is given. Vzz runs from +13.1 to +13.8 at F. An NQR line leaves out the hyperfine field of that order, which would split it.", "The remaining notes are on the crystal's structure and ground state.", "The magnetic order is undecided, since the lowest states are too close to rank with confidence.", "A distortion to a lower symmetry strains the crystal by up to 0.6% and shifts atoms by up to 0.03 Å, which is averaged out in the structure that is given.", "Without a U, the gap in r²SCAN of a compound with moments on an open d shell can be several times too narrow.", "The ground state leaves out spin–orbit coupling, which is strong on Ru, and can change or remove the moments, and with them the order and any gap."]}, "run_times": {"this_property": ["r²SCAN single point with electric field gradients (9 atoms, 216 k-points, spin-polarised): 25 s on 16 vCPUs (Intel Xeon)."]}}